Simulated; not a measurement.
{"formula": "SrBiF6", "space_group": "R-3m", "property": "a calculation that gave no result", "of": {"calculation": "magnetocrystalline anisotropy", "settings": {"functional": "r2SCAN", "self-consistent": false}}, "method": {"name": "magnetocrystalline anisotropy, for the crystal as relaxed in r²SCAN+rVV10", "program": "dft"}, "notes": ["The remaining notes are on the crystal's structure and ground state.", "Without a U, r²SCAN+rVV10 can turn an insulating oxide or halide with moments into a metal.", "r²SCAN+rVV10 can give a metal moments that are too large, or that the real one lacks, and can choose the wrong order."], "caution": "The crystal's structure or ground state is in some doubt; see the notes after the results.", "structure": {"cell": {"a": 7.329, "c": 7.577}, "sites": [["Sr", "3a", 0, 0, 0], ["Bi", "3b", 0, 0, 0.5], ["F", "18h", 0.1259, 0.8741, 0.685]], "relaxed_in": "r²SCAN+rVV10", "starting_structure": "a calculated one from the Alexandria database"}, "ground_state": {"method": "r²SCAN+rVV10", "program": "dft", "energy_above_hull_meV_per_atom": 149, "magnetic_order": "ferromagnetic", "kind_of_order_is_decided_in_this_method": false}, "notes_on_the_results": {"notes": ["The anisotropy is not settled, since the spins' response to spin–orbit coupling could not be solved.", "The remaining notes are on the crystal's structure and ground state.", "The crystal's relaxation began in space group C2/m with 8 atoms in the primitive cell, and ended within 0.03 Å of the higher symmetry of space group R-3m.", "The crystal's strongest bonds, judged by their lengths, formed layers before its relaxation, and now form a three-dimensional network.", "The magnetic order is undecided, since no order with opposed spins was tried.", "By the formula's charges, its Bi has a partly filled s shell, so in the real crystal those ions may split into two valences, and have no moments. In our tests the lowest forms of BaBiO₃, SrBiO₃ and BiO₂ had two Bi sites and no moments."]}, "run_times": {"this_calculation": ["r²SCAN single point with force-theorem magnetic anisotropy, stopped by an error (8 atoms, 405 k-points, spin-polarised): 34 s on 16 vCPUs (AMD EPYC)."]}}